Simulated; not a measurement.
{"formula": "CsK2MnH6", "space_group": "I4/mmm", "property": "refractive index and optical absorption", "method": {"name": "r²SCAN by independent particles, moved to HSE06's gap, without excitons, local fields, phonons or spin–orbit coupling", "program": "dft", "known_error": "We have no test on magnets, and in our tests on 54 other crystals with direct gaps over 1.2 eV, it missed the refractive index measured below the gap by 3% on average."}, "notes": ["HSE06 can hold up moments and open a false gap in a compound that is really a metal, as many with one d electron or a mixed valence are.", "The onsets share the error of HSE06's gap. In our tests on 44 magnetic insulators of 3d metals, HSE06 missed the measured gap, mostly an edge of absorption, by 0.7 eV on average, and was usually too wide.", "The remaining notes are on the crystal's structure and ground state.", "r²SCAN can choose the wrong magnetic order, or give one to a crystal that really has none."], "caution": "Some of these results are doubtful; see the notes after them.", "structure": {"cell": {"a": 5.837, "c": 9.318}, "sites": [["Cs", "2a", 0, 0, 0], ["K", "4d", 0, 0.5, 0.25], ["Mn", "2b", 0, 0, 0.5], ["H", "4e", 0, 0, 0.3189], ["H", "8j", 0.217, 0.5, 0]], "relaxed_in": "r²SCAN", "starting_structure": "a calculated one, made by putting other elements into a structure from the Materials Project or the Crystallography Open Database and relaxing it with the learned potential PET-OMat"}, "values": {"refractive_index_at_long_wavelengths": 1.79, "electronic_permittivity": 3.19, "refractive_index_at_589_nm": 1.85, "refractive_index_at_589_nm_by_polarisation": {"across c": 1.84, "along c": 1.86}, "birefringence_at_long_wavelengths": 0.04, "birefringence_at_589_nm": 0.052, "abbe_number": null, "onset_of_direct_absorption_at_1_per_μm_eV": 3.47, "onset_above_band_gap_eV": 1.42, "onset_of_direct_absorption_at_10_per_μm_eV": 4.4, "direct_absorption_at_589_nm_per_μm": 0.037, "efficiency_of_an_ideal_solar_cell_0.5_μm_thick_by_direct_absorption_percent": 4.3}, "ground_state": {"method": "r²SCAN", "program": "dft", "energy_above_hull_meV_per_atom": 45, "magnetic_order": "antiferromagnetic"}, "notes_on_the_results": {"notes": ["Every transition is moved up by 1.55 eV, which makes the least direct gap 2.05 eV, as in HSE06. That is also its band gap, to within 0.02 eV.", "The transition across r²SCAN's least direct gap is forbidden or nearly so: its Kane energy 2|p|²/m is under 0.01 eV. No transition at that point up to 3.0 eV higher has a mean Kane energy of 1 eV.", "Direct absorption that is under 1 per μm, but can still matter in a thick piece, begins at the least direct gap of 2.05 eV.", "Some polarisation reaches 1 per μm at 2.82 eV, but from 3.04 to 3.23 eV none does, and only at 3.51 eV do they all. By axis, it is first reached at 3.48 eV across c and 2.83 eV along c. In between, the strongest absorption falls back to 0.50 per μm, at 3.14 eV.", "Up to 9 eV, the mean ε₂, smoothed by 0.1 eV, has peaks of 0.78 at 3.9 eV and 4.3 at 6.3 eV.", "Light of 589 nm lies above the direct gap, so the index there is the real part of a complex one, which we haven't tested and which can change fast with the wavelength. The mean index rises by 0.0438 from 656 to 486 nm, for an Abbe number of 19.3, which doesn't count, since the crystal absorbs at or near those wavelengths.", "Sunlight (AM1.5G) offers 13.6 mA/cm² above the band gap of 2.04 eV, of which a film 500 nm thick on a mirror, with no reflection at its front, absorbs 2.7. With only the radiative loss of a perfect absorber with that gap, a film's efficiency would be 4.3%. That is as uncertain as the absorption near the edge.", "The shift exceeds the gap that it corrects, so the strength of the absorption near the edge is uncertain. Where that absorption is strong, the index is uncertain too, even at long wavelengths. In a magnet one shift for all transitions is crude, and those within an ion's own shell, which colour many such crystals, are missing. Its magnetic order, with its orbitals, has less symmetry than the given structure, and so adds to any difference between polarisations. Domains, or warmth, would average that part out.", "The order of its spins splits polarisations that the given structure makes alike, so the spread of the onsets is unsure, and the birefringence may owe something to that order.", "A weaker band lies below the main absorption, and the onset at 1 per μm may be either's.", "The remaining notes are on the crystal's structure and ground state.", "In its magnetic order, a distortion strains the crystal by up to 0.2% and shifts atoms by up to 0.01 Å, which is averaged out in the structure that is given.", "Without a U, the gap in r²SCAN of a compound with moments on an open d shell can be several times too narrow."]}, "run_times": {"this_property": ["HSE06 single point with band energies (40 atoms, 12 k-points, bands at 4 k-points, spin-polarised): 51 s on 32 vCPUs (Intel Xeon).", "r²SCAN single point with independent-particle optics (40 atoms, 128 k-points, 246 bands, k·p interpolation between the k-points, spin-polarised): 9.2 min on 16 vCPUs (Intel Xeon).", "r²SCAN single point with independent-particle optics (40 atoms, 128 k-points, 1 k-point for the optics, 73 empty bands, spin-polarised): 3.6 min on 16 vCPUs (Intel Xeon).", "Together these used 3.9 vCPU-hours."]}}